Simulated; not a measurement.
{"formula": "NiSe3O9", "space_group": "Cc", "property": "effective masses", "method": {"name": "r²SCAN+U without spin–orbit coupling or phonons, as the bare bands' conductivity masses, averaged over each edge's carriers at 300 K", "program": "The DFT code and BoltzTraP2 26.3.1"}, "notes": ["A carrier's mass is the harmonic mean over directions.", "The distance to the next band is the least at one k-point, among the states within 0.1 eV of the edge.", "The moments are held in their order, which a real crystal may have lost at 300 K. Another order, even of nearly the same energy, can halve or double a heavy mass.", "These masses can depend strongly on the U, and with the same U two codes differed by a quarter in one of our tests. Real carriers in such a crystal may hop as small polarons, which are left out.", "Coordinates of k are in the reciprocal axes of the conventional cell.", "The remaining notes are on the crystal's structure and ground state.", "In our tests on oxides of divalent Mn or Ni, the gap in r²SCAN with a U was mostly too narrow, by up to 1.8 eV.", "r²SCAN+U can choose the wrong magnetic order, or give one to a crystal that really has none."], "caution": "Some of these results are doubtful; see the notes after them.", "structure": {"cell": {"a": 13.826, "b": 6.294, "c": 9.906, "beta": 120.07}, "sites": [["Ni", "4a", 0, 0.2352, 0], ["Se", "4a", 0.1048, 0.1112, 0.77], ["Se", "4a", 0.2433, 0.4972, 0.739], ["Se", "4a", 0.3961, 0.0584, 0.7139], ["O", "4a", 0.0001, 0.1622, 0.7991], ["O", "4a", 0.06, 0.0614, 0.5872], ["O", "4a", 0.1545, 0.3847, 0.7975], ["O", "4a", 0.1686, 0.3254, 0.1095], ["O", "4a", 0.2071, 0.0263, 0.3956], ["O", "4a", 0.2764, 0.3045, 0.656], ["O", "4a", 0.3433, 0.4073, 0.3995], ["O", "4a", 0.4487, 0.0337, 0.9029], ["O", "4a", 0.4868, 0.1997, 0.6913]], "relaxed_in": "r²SCAN+U (U = 2.4 eV on Ni)", "starting_structure": "a calculated one from the Alexandria database"}, "values": {"electron_mass_mₑ": 4.6, "electron_masses_by_direction_mₑ": {"at 9° from c": 3.5, "along b": 3.6, "at 9° from the normal to the bc plane": 12}, "electron_density_of_states_mass_mₑ": 4.1, "effective_density_of_conduction_states_at_300_K_per_cm3": 2.1e+20, "conduction_bottom_at": "Γ", "distance_to_the_next_conduction_band_of_its_spin_eV": 0.11, "hole_mass_mₑ": 8.5, "hole_masses_by_direction_mₑ": {"along b": 5.1, "at 6° from the normal to the ab plane": 8.2, "at 6° from a": 29}, "hole_density_of_states_mass_mₑ": 9.4, "effective_density_of_valence_states_at_300_K_per_cm3": 7.3e+20, "valence_top_at": "near k = (0.18, 0.59, −0.28)", "distance_to_the_next_valence_band_of_its_spin_eV": 0.05}, "ground_state": {"method": "r²SCAN+U", "program": "dft", "energy_above_hull_meV_per_atom": 59, "magnetic_order": "antiferromagnetic"}, "notes_on_the_results": {"on_the_method": {"known_error": "We have no test on magnets or on bands as narrow as its electrons' and holes', whose masses depend strongly on the functional and the U, and whose real carriers often hop as small polarons."}}, "run_times": {"this_property": ["r²SCAN+U single point with band energies, 5 runs (26 atoms, 144 k-points, spin-polarised): from 3.9 min (bands at 91 k-points) to 10 min (bands at 320 k-points) on 16 vCPUs, summing to 32 min.", "BoltzTraP2, band interpolation and Boltzmann transport (26 atoms, 14 bands, 347 irreducible k-points): 5 s on 4 vCPUs (AMD EPYC).", "Together these used 8.4 vCPU-hours."]}}